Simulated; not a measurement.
{"formula": "Gd3CCl3", "space_group": "I4_132", "property": "phonon spectrum", "method": {"name": "harmonic phonons by finite displacements in r²SCAN", "program": "The DFT code for the forces and phonopy 4.13 for the interpolation, with our own scripts for the force constants and sums", "known_error": "In our tests on crystals that r²SCAN makes magnetic metals, the highest optical frequency at Γ, without any longitudinal shift, was typically 4% from the measured one and at worst 19% (12 crystals), but it gave a stable ferromagnet (hcp Co) a large imaginary mode in two programs."}, "notes": ["The force constants are from frozen waves at 4 distinct wavevectors, on a superlattice that is at least 18 Å across.", "The k-mesh stands for a supercell 37 Å across, and not the 48 or more that we aim at in a metal, to keep within our limits on one calculation's memory and time.", "Its magnetic state has less symmetry than its space group, as has any distortion that comes with it, which can split modes, and where it makes two kinds of one named point, the softer is listed.", "The electrons are smeared by 0.15 eV, which weakens any anomaly that comes from the Fermi surface.", "The sums over the modes are given whether or not the crystal survives to each temperature, and leave out anharmonicity, thermal expansion, the electrons' part and the spins' part.", "The forces are those of its calculated ferrimagnetic order at 0 K.", "The k-points can move a metal's low modes far: in our tests a denser mesh raised one by half in one metal, and made a large imaginary one real in another.", "An instability that the Fermi surface causes between the calculated wavevectors could be missed, as could a weak one to a uniform strain.", "The Debye temperature is that of a Debye spectrum with the same mean frequency, and can lie far from the usual one, which rests on the sound waves.", "The dispersion's lines are in the reciprocal axes of the conventional cell, and run from Γ up to the wave that doubles the primitive cell. A point with * is interpolated, which is least sure for the lowest branches, and can make a real mode imaginary. The moments make some equivalent directions unlike. Each line is only one of those, and its indices don't say which.", "The remaining notes are on the crystal's structure and ground state.", "Without a U, r²SCAN can turn an insulating oxide or halide with moments into a metal.", "r²SCAN can choose the wrong magnetic order in a metal."], "caution": "Some of these results are doubtful; see the notes after them.", "structure": {"cell": {"a": 10.79}, "sites": [["Gd", "24g", 0.125, 0.1073, 0.3573], ["C", "8a", 0.125, 0.125, 0.125], ["Cl", "24h", 0.125, 0.3823, 0.8677]], "relaxed_in": "r²SCAN", "starting_structure": "a measured one from the Crystallography Open Database"}, "values": {"has_imaginary_modes": false, "highest_frequency_cm-1": 405, "optical_frequencies_at_gamma_cm-1": [67, 75, 75, 76, 81, 81, 89, 89, 90, 92, 92, 92, 94, 94, 95, 101, 101, 104, 106, 106, 110, 110, 110, 116, 123, 123, 123, 128, 128, 134, 136, 136, 156, 157, 157, 158, 166, 166, 169, 173, 173, 173, 178, 178, 178, 193, 196, 196, 199, 201, 201, 202, 203, 203, 206, 206, 208, 209, 209, 209, 212, 213, 213, 218, 218, 223, 223, 223, 226, 345, 345, 351, 367, 367, 376, 378, 378, 380, 392, 393, 393], "frequencies_at_zone_boundary_cm-1": {"N": [35, 45, 54, 61, 62, 72, 74, 78, 82, 85, 87, 90, 93, 95, 96, 96, 100, 102, 102, 103, 103, 103, 106, 109, 111, 114, 114, 117, 119, 127, 130, 132, 135, 136, 140, 147, 159, 161, 163, 165, 166, 168, 168, 175, 175, 176, 176, 179, 192, 195, 195, 198, 200, 201, 201, 202, 203, 205, 205, 206, 207, 208, 210, 211, 211, 214, 215, 216, 218, 223, 229, 229, 336, 348, 355, 363, 365, 373, 374, 378, 381, 392, 393, 396], "H": [45, 54, 54, 58, 59, 59, 60, 60, 60, 79, 79, 95, 96, 96, 97, 100, 101, 101, 104, 105, 105, 106, 108, 108, 109, 115, 115, 116, 116, 121, 125, 125, 143, 146, 146, 149, 160, 160, 161, 168, 168, 168, 169, 169, 173, 175, 177, 177, 194, 194, 194, 196, 196, 200, 200, 200, 203, 203, 203, 206, 208, 208, 211, 211, 213, 216, 222, 222, 222, 223, 224, 224, 343, 347, 354, 354, 370, 370, 372, 372, 374, 382, 382, 405]}, "dispersion_cm-1": {"(ζ, 0, 0)": {"ζ = 0": [0, 0, 0, 67, 75, 75, 76, 81, 81, 89, 89, 90, 91, 92, 92, 94, 94, 95, 101, 101, 104, 106, 106, 110, 110, 110, 116, 123, 123, 123, 128, 128, 134, 136, 136, 156, 157, 157, 158, 166, 166, 169, 173, 173, 173, 178, 178, 178, 193, 196, 196, 199, 201, 201, 201, 203, 203, 206, 206, 208, 209, 209, 209, 212, 213, 213, 217, 217, 223, 223, 223, 226, 345, 345, 351, 367, 367, 376, 378, 378, 380, 392, 393, 393], "ζ = 1/2*": [30, 30, 53, 63, 65, 65, 73, 76, 77, 84, 90, 92, 93, 94, 96, 96, 99, 99, 100, 101, 104, 105, 106, 109, 112, 114, 114, 117, 119, 124, 127, 130, 137, 138, 141, 150, 158, 162, 163, 165, 166, 167, 172, 173, 175, 175, 177, 179, 193, 195, 195, 198, 199, 201, 201, 203, 203, 204, 205, 206, 207, 209, 210, 211, 213, 213, 215, 219, 220, 224, 227, 227, 340, 349, 351, 362, 365, 374, 375, 377, 379, 386, 387, 400], "ζ = 1": [45, 54, 54, 58, 59, 59, 60, 60, 60, 79, 79, 95, 96, 96, 97, 100, 101, 101, 104, 105, 105, 106, 108, 108, 109, 115, 115, 116, 116, 121, 125, 125, 143, 146, 146, 149, 160, 160, 161, 168, 168, 168, 169, 169, 173, 175, 177, 177, 194, 194, 194, 196, 196, 200, 200, 200, 203, 203, 203, 206, 208, 208, 211, 211, 213, 216, 222, 222, 222, 223, 224, 224, 343, 347, 354, 354, 370, 370, 372, 372, 374, 382, 382, 405]}, "(ζ, ζ, 0)": {"ζ = 0": [0, 0, 0, 67, 75, 75, 76, 81, 81, 89, 89, 90, 91, 92, 92, 94, 94, 95, 101, 101, 104, 106, 106, 110, 110, 110, 116, 123, 123, 123, 128, 128, 134, 136, 136, 156, 157, 157, 158, 166, 166, 169, 173, 173, 173, 178, 178, 178, 193, 196, 196, 199, 201, 201, 201, 203, 203, 206, 206, 208, 209, 209, 209, 212, 213, 213, 217, 217, 223, 223, 223, 226, 345, 345, 351, 367, 367, 376, 378, 378, 380, 392, 393, 393], "ζ = 1/4*": [21, 30, 40, 63, 67, 74, 74, 81, 84, 88, 89, 90, 92, 93, 94, 96, 96, 97, 101, 103, 104, 104, 106, 108, 110, 112, 115, 119, 121, 126, 127, 128, 134, 135, 139, 152, 158, 159, 160, 166, 167, 169, 170, 174, 175, 176, 177, 179, 193, 195, 196, 198, 199, 201, 202, 203, 204, 204, 206, 207, 207, 208, 210, 210, 212, 213, 216, 218, 219, 223, 227, 228, 343, 347, 350, 364, 365, 375, 376, 377, 380, 388, 388, 398], "ζ = 1/2": [35, 45, 53, 63, 63, 72, 74, 79, 82, 85, 89, 91, 92, 93, 94, 97, 100, 100, 102, 103, 104, 106, 106, 107, 110, 112, 115, 116, 119, 124, 129, 129, 134, 138, 139, 147, 160, 161, 164, 165, 165, 169, 169, 174, 176, 176, 176, 178, 194, 194, 196, 197, 198, 201, 202, 203, 203, 204, 205, 206, 207, 208, 210, 210, 211, 214, 215, 216, 218, 223, 228, 229, 342, 347, 354, 357, 364, 368, 375, 378, 380, 385, 386, 400]}, "(ζ, ζ, ζ)": {"ζ = 0": [0, 0, 0, 67, 75, 75, 76, 81, 81, 89, 89, 90, 91, 92, 92, 94, 94, 95, 101, 101, 104, 106, 106, 110, 110, 110, 116, 123, 123, 123, 128, 128, 134, 136, 136, 156, 157, 157, 158, 166, 166, 169, 173, 173, 173, 178, 178, 178, 193, 196, 196, 199, 201, 201, 201, 203, 203, 206, 206, 208, 209, 209, 209, 212, 213, 213, 217, 217, 223, 223, 223, 226, 345, 345, 351, 367, 367, 376, 378, 378, 380, 392, 393, 393], "ζ = 1/2*": [53, 53, 54, 55, 68, 69, 74, 75, 86, 87, 89, 92, 94, 94, 97, 99, 100, 100, 101, 102, 103, 104, 106, 107, 109, 112, 117, 117, 124, 128, 129, 130, 132, 136, 139, 142, 161, 162, 162, 163, 165, 165, 172, 174, 176, 176, 177, 177, 193, 195, 195, 197, 199, 200, 201, 203, 204, 204, 205, 205, 208, 209, 209, 210, 211, 212, 214, 214, 219, 220, 230, 231, 337, 352, 354, 359, 362, 371, 377, 379, 380, 389, 389, 397], "ζ = 1": [45, 54, 54, 58, 59, 59, 60, 60, 60, 79, 79, 95, 96, 96, 97, 100, 101, 101, 104, 105, 105, 106, 108, 108, 109, 115, 115, 116, 116, 121, 125, 125, 143, 146, 146, 149, 160, 160, 161, 168, 168, 168, 169, 169, 173, 175, 177, 177, 194, 194, 194, 196, 196, 200, 200, 200, 203, 203, 203, 206, 208, 208, 211, 211, 213, 216, 222, 222, 222, 223, 224, 224, 343, 347, 354, 354, 370, 370, 372, 372, 374, 382, 382, 405]}}, "density_of_states": {"bin_width_cm-1": 25, "percent_of_modes": [0, 2, 6, 12, 14, 7, 11, 10, 20, 2, 0, 0, 0, 2, 6, 6, 0]}, "mean_frequency_cm-1": 179, "mean_frequency_by_element_cm-1": {"Gd": 114, "C": 363, "Cl": 182}, "debye_temperature_of_the_mean_frequency_K": 343, "widest_gap_cm-1": 103, "branch_groups": [{"branches": 48, "range_cm-1": [0, 179], "kinetic_energy_percent": {"Gd": 68, "Cl": 31}}, {"branches": 24, "range_cm-1": [192, 231], "kinetic_energy_percent": {"Cl": 88, "Gd": 12}}, {"branches": 12, "range_cm-1": [334, 405], "kinetic_energy_percent": {"C": 97}}], "zero_point_energy_meV_per_atom": 33.2, "vibrational_free_energy_meV_per_atom": {"50 K": 33, "100 K": 29, "200 K": 10, "298 K": -19, "600 K": -151, "1000 K": -386}, "vibrational_entropy_J_per_K_mol_atoms": {"50 K": 3.5, "100 K": 11.2, "200 K": 24.1, "298 K": 33.0, "600 K": 49.8, "1000 K": 62.4}, "isochoric_heat_capacity_J_per_K_mol_atoms": {"50 K": 7.1, "100 K": 15.3, "200 K": 21.3, "298 K": 23.2, "600 K": 24.5, "1000 K": 24.8}, "isochoric_specific_heat_at_298_K_J_per_g_K": 0.275, "mean_on_site_force_constant_N_per_m": {"Gd": 140, "C": 95, "Cl": 73}, "rms_displacement_along_one_axis_at_298_K_Å": {"Gd": 0.081, "C": 0.093, "Cl": 0.102}, "rms_displacement_along_one_axis_at_0_K_Å": {"Gd": 0.034, "C": 0.064, "Cl": 0.054}}, "ground_state": {"method": "r²SCAN", "program": "dft", "energy_above_hull_meV_per_atom": 0, "magnetic_order": "ferrimagnetic"}, "notes_on_the_results": {"notes": ["The zone's boundary is listed only where a wave doubles the cell. The softest mode there has 82% of its kinetic energy on Gd and 16% on Cl, and moves the atoms mostly across the wavevector.", "It's calculated as a metal, without LO–TO splitting, so if the real crystal has a gap, the top of each band of modes may be too low.", "The remaining notes are on the crystal's structure and ground state.", "Learned potentials relaxed some other structures of this formula and put them higher, and DFT didn't calculate them, so one may still be lower.", "Its opposed Gd moments are equal, as in an antiferromagnet, and it counts as ferrimagnetic only because the cell that was calculated lacks the symmetry that relates their sites in the structure that is given.", "In its magnetic order, a distortion shifts atoms by up to 0.03 Å, which is averaged out in the structure that is given."]}, "run_times": {"this_property": ["r²SCAN single point, 138 runs (spin-polarised): from 32 s (28 atoms, 4×4×4 k-mesh) to 3.7 min (56 atoms, 32 k-points) on 16 vCPUs (AMD EPYC), summing to 5.5 h.", "phonopy, phonon spectrum and thermal properties from given force constants (28 atoms): 3 s on 4 vCPUs (AMD EPYC).", "phonopy, phonon density of states from given force constants (28 atoms): 2 s on 4 vCPUs (AMD EPYC).", "phonopy, phonon dispersion from given force constants (28 atoms): 3 s on 4 vCPUs (AMD EPYC).", "Together these used 87 vCPU-hours."]}}